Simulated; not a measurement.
{"formula": "C14H20Co3N22O10", "space_group": "P-1", "property": "magnetic ground state among collinear orders", "method": {"name": "r²SCAN+rVV10", "program": "dft", "known_error": "On insulators without a U in our tests, it told rightly whether a magnet has a net moment or is an antiferromagnet in 124 of 135, missed measured ordered moments by 0.4 μB on average, and gave an order to 9 of 22 that really have none. Its competing phases and elements may have used any of our builds. Put on one zero, their energies agreed within 0.13 meV per atom in nine of ten, but about one magnetic run in fifty ended in another state."}, "notes": ["The moments are spins alone, and a site's is that within a sphere whose radius is about 0.4 of its atom's shortest bond.", "A label such as Co1 counts that element's sites, in the structure's order.", "r²SCAN makes azides too stable beside N₂. So an azide can seem stable though the real one would release energy by giving off N₂.", "Without a U, the gap in r²SCAN+rVV10 of a compound with moments on an open d shell can be several times too narrow."], "caution": "Some of these results are doubtful; see the notes after them.", "values": {"magnetic_order": "ferromagnetic", "kind_of_order_is_decided_in_this_method": false, "net_moment_μB_per_formula_unit": 9.0, "magnetisation_T": 0.14, "site_moments_μB": {"Co1": 2.5, "Co2": 2.55, "O1": 0.04, "O2": 0.04, "O3": 0.03, "N11": 0.06}, "list_of_orders": [{"order": "spins opposed in none of the Co1–Co2 pairs at 3.41 Å, all of the Co2–Co2 pairs at 6.75 Å, none at 7.01 Å and none at 7.25 Å", "energy_meV_per_magnetic_atom": 0.0}, {"order": "spins opposed in none of the Co1–Co2 pairs at 3.41 Å, none of the Co2–Co2 pairs at 6.75 Å, none at 7.01 Å and all at 7.25 Å", "energy_meV_per_magnetic_atom": 0.0}, {"order": "spins opposed in none of the Co1–Co2 pairs at 3.41 Å, all of the Co2–Co2 pairs at 6.75 Å, all at 7.01 Å and none at 7.25 Å", "energy_meV_per_magnetic_atom": 0.0}, {"order": "parallel spins", "energy_meV_per_magnetic_atom": 0}, {"order": "spins opposed in all of the Co1–Co2 pairs at 3.41 Å, all of the Co2–Co2 pairs at 6.75 Å, all at 7.01 Å and all at 7.25 Å", "energy_meV_per_magnetic_atom": 16.0}]}, "structure": {"cell": {"a": 8.593, "b": 8.887, "c": 11.675, "alpha": 103.5, "beta": 99.23, "gamma": 116.98}, "sites": [["Co", "1a", 0, 0, 0], ["Co", "2i", 0.1167, 0.8846, 0.2449], ["C", "2i", 0.0474, 0.8763, 0.7516], ["C", "2i", 0.0615, 0.7243, 0.6695], ["C", "2i", 0.1224, 0.8127, 0.4854], ["C", "2i", 0.2354, 0.4893, 0.9415], ["C", "2i", 0.4218, 0.8124, 0.221], ["C", "2i", 0.4306, 0.2697, 0.4288], ["C", "2i", 0.4938, 0.7166, 0.1373], ["O", "2i", -0.0025, 0.0332, 0.2985], ["O", "2i", 0.0829, 0.8919, 0.8635], ["O", "2i", 0.2513, 0.7429, 0.1984], ["O", "2i", 0.3562, 0.08, 0.3957], ["O", "2i", 0.4548, 0.0431, 0.6962], ["N", "2i", 0.0208, 0.7074, 0.5404], ["N", "2i", 0.0247, 0.7525, 0.3684], ["N", "2i", 0.119, 0.3145, 0.9056], ["N", "2i", 0.14, 0.3902, 0.6465], ["N", "2i", 0.1435, 0.4184, 0.5433], ["N", "2i", 0.1648, 0.2621, -0.0012], ["N", "2i", 0.2101, 0.0248, 0.1294], ["N", "2i", 0.303, 0.3957, 0.0886], ["N", "2i", 0.3503, 0.5394, 0.0532], ["N", "2i", 0.3637, 0.0926, 0.1227], ["N", "2i", 0.4897, 0.842, 0.8842], ["H", "2i", 0.0367, 0.4028, 0.324], ["H", "2i", 0.1996, 0.7487, 0.7032], ["H", "2i", 0.2437, 0.5779, 0.8904], ["H", "2i", 0.2585, 0.9279, 0.5306], ["H", "2i", 0.3258, 0.2981, 0.4499], ["H", "2i", 0.4027, 0.2971, 0.8063], ["H", "2i", 0.4464, 0.048, 0.3706], ["H", "2i", 0.4488, 0.6586, 0.4892], ["H", "2i", 0.4442, 0.2009, 0.9169], ["H", "2i", 0.47, 0.3167, 0.3537]], "relaxed_in": "r²SCAN+rVV10", "starting_structure": "a measured one from the Crystallography Open Database"}, "ground_state": {"method": "r²SCAN+rVV10", "program": "dft", "energy_above_hull_meV_per_atom": 296}, "notes_on_the_results": {"notes": ["By their coarse meshes of k-points, the list's energies can be several meV off.", "The magnetic order is undecided, since the lowest states are too close to rank with confidence. One of them has opposed spins and no net moment, and the values are for another.", "This is the lowest state found from 20 collinear starts. The list's distances and energies, per Co, are from rougher runs with fewer k-points, on the structure relaxed from parallel spins. With the full k-points, and relaxed only where that promised a gain, the best other state lies within 0.1 meV per Co of it. The list leaves out further states, from 0.0 up."]}}